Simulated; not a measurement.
{"formula": "NbP", "space_group": "I4_1md", "property": "plasma frequency and Fermi velocity", "method": {"name": "r²SCAN", "program": "The DFT code and BoltzTraP2 26.3.1", "known_error": "In our tests on 28 metals, its plasma frequencies missed the measured ones by 13% in the median and were mostly too high, most of all in the magnets Fe and FeSn, at 1.7 and 2.6 times the measured."}, "caution": "Some of these results are doubtful; see the notes after them.", "structure": {"cell": {"a": 3.34, "c": 11.448}, "sites": [["Nb", "4a", 0, 0, 0], ["P", "4a", 0, 0, 0.4171]], "relaxed_in": "r²SCAN", "starting_structure": "a calculated one from the Materials Project"}, "values": {"plasma_frequency_eV": null, "rms_fermi_velocity_1e5_m_per_s": null, "resistivity_times_mean_free_path_1e-16_ohm_m2": null}, "ground_state": {"method": "r²SCAN", "program": "dft", "energy_above_hull_meV_per_atom": 0, "magnetic_order": "none"}, "notes_on_the_results": {"notes": ["BoltzTraP2 interpolated the bands from 1885 irreducible k-points. The sums over the Fermi surface are at 300 K, without spin–orbit coupling. The plasma frequency is Drude's, unscreened. All electrons are taken to have one mean free path λ, which isn't calculated. Correlations that make electrons heavier are left out. The figures below failed a check, so they are only a guide, and aren't given as values.", "The plasma frequency is 1.40 eV in the ab plane and 0.68 along c, with a root mean square of 1.21. The root-mean-square velocity is 4.42 × 10⁵ m/s.", "The resistivity times λ is 125 × 10⁻¹⁶ Ω m² in the ab plane and 388 along c, with a harmonic mean of 161.", "These figures aren't quite converged: between the two densest k-meshes that were used, the lowest, the middle and the highest plasma frequency differ by 0.02, 0.07 and 0.07 eV, and their root mean square by 4%.", "These figures fail our check of the slopes at some points, where the interpolated ones are about 10% too shallow.", "The remaining notes are on the crystal's structure and ground state.", "The ground state's bands, in r²SCAN, touch or overlap only slightly, and that functional can close a real gap."]}, "run_times": {"this_property": ["r²SCAN single point with band energies, 6 runs (4 atoms, 800 k-points): from 4 s (bands at 108 k-points) to 16 s (bands at 712 k-points) on 4 vCPUs (AMD EPYC), summing to 53 s.", "r²SCAN single point with band energies (4 atoms, 800 k-points, bands at 1,885 k-points): 11 s on 16 vCPUs (AMD EPYC).", "BoltzTraP2, band interpolation and Boltzmann transport, 4 runs (4 atoms): from 4 s (2 bands, 108 irreducible k-points) to 29 s (3 bands, 1,885 irreducible k-points) on 4 vCPUs (Intel Xeon), summing to 44 s.", "Together these used 9.4 vCPU-minutes."]}}